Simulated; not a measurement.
{"formula": "RbBiGeS4", "space_group": "P2_1/c", "property": "the gap in a hybrid made for molecules, with unscreened exchange at long range", "method": {"name": "a long-range corrected hybrid, starting from the crystal as relaxed in r²SCAN+rVV10", "program": "dft", "settings": {"hybrid": "LC-wPBE"}, "run_in": "LC-ωPBE", "as_run": ["The DFT code calculated the crystal as relaxed in r²SCAN+rVV10, with no atom moved, in LC-ωPBE, which has no exact exchange at short range and 100% at long range, on PBE."], "in_general": "CAM-B3LYP (Yanai et al., 2004) and LC-ωPBE (Vydrov and Scuseria, 2006) lack a crystal's screening. Spin–orbit coupling and zero-point motion are left out. Allowing for those, in our tests CAM-B3LYP's gaps were 1 to 3 eV too wide in semiconductors and main-group oxides, and LC-ωPBE's 4 to 5, reaching 5 and 7 with partly filled d shells. CAM-B3LYP was within about 1 eV in alkali halides and alkaline-earth fluorides. The DFT code gives the levels and the moments. Our own scripts find the band edges, taking levels between the k-mesh's points from a like hybrid of shorter range.", "caveats": ["Spin–orbit coupling, which is left out, may narrow this gap. In our tests on 266 insulators with bismuth, pooled over methods from PBE and r²SCAN to hybrids and G₀W₀, it took 0.45 eV off the gap in the median, and up to 1.7."]}, "notes": ["The DFT code calculated the crystal as relaxed in r²SCAN+rVV10, with no atom moved, in LC-ωPBE, which has no exact exchange at short range and 100% at long range, on PBE."], "values": {"band_gap_by_LC-ωPBE_in_eV": 7.02}, "structure": {"cell": {"a": 6.57, "b": 6.784, "c": 17.804, "beta": 108.32}, "sites": [["Rb", "4e", 0.225, 0.2505, 0.466], ["Bi", "4e", 0.2626, 0.2052, 0.2205], ["Ge", "4e", 0.2936, 0.7306, 0.8413], ["S", "4e", 0.0859, 0.7527, 0.4167], ["S", "4e", 0.0858, 0.6734, 0.7174], ["S", "4e", 0.4735, 0.5124, 0.1355], ["S", "4e", 0.5025, 0.0037, 0.1445]], "relaxed_in": "r²SCAN+rVV10", "starting_structure": "a measured one from the Crystallography Open Database"}, "notes_on_the_results": {"notes": ["Band gap (LC-ωPBE): 7.02 eV, indirect, from a point near k = (0.21, 0.17, −0.46) to the zone-boundary point k = (0.5, 0, 0). The least direct gap is 7.28 eV, at the zone-boundary point k = (0.5, 0, 0). Spin–orbit coupling, which is left out, may narrow this gap. In our tests on 266 insulators with bismuth, pooled over methods from PBE and r²SCAN to hybrids and G₀W₀, it took 0.45 eV off the gap in the median, and up to 1.7. r²SCAN+rVV10's own gap is 2.11 eV, and its least direct gap is 2.21 eV. Here k is in the reciprocal axes of the conventional cell."]}, "run_times": {"this_calculation": ["LC-ωPBE single point (28 atoms, 18 k-points): 2.0 min on 32 vCPUs (AMD EPYC).", "The DFT code, double-range-separated hybrid single point with band energies (28 atoms, 18 k-points, bands at 7 k-points): 3.9 min on 32 vCPUs (AMD EPYC).", "Together these used 3.1 vCPU-hours."]}}